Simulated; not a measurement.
{"material": "amorphous Ge₃₉Ga₃₀Se₃₁", "family": "selector and phase-change alloys", "design": {"base": "Ge", "second": "Se", "second_percent": 31, "third": "Ga", "third_percent": 30, "fourth": null, "fourth_percent": 0}, "nominal_atomic_percent": {"Ga": 30.0, "Ge": 39.0, "Se": 31.0}, "method": "One cell of this glass, which learned potentials quenched from the melt and DFT then relaxed. One cell's values scatter about the glass's. The melts were cooled under a load, which was chosen to bring six trial glasses near their measured densities. So fast a quench leaves more disorder than a real glass has, and the composition may really crystallise or unmix. VASP then calculated the cells in r²SCAN+rVV10 at one k-point, without spin. A cell counts as relaxed if no force is over 0.15 eV/Å. A learned potential proposes how the ions follow a strain or a field, and directions in which it slides are pinned. That can leave one cell's modulus a fifth too high. The moduli are Voigt's averages, an upper bound. Neighbours are counted within 0.4 Å of the sum of their covalent radii but not across four-membered rings, and their means are over the atoms. The mean bond length averages each kind of bond's median. The formation energy is from the elements' crystals and molecules, whose runs had their own cutoff and k-meshes, with no correction. The electrons' responses are plain r²SCAN's. The spectrum is of independent electrons on a finer mesh, with the empty bands raised by HSE06's shift. Tauc's line is fitted where α is 100,000 to 400,000 per cm. The index is at 1550 nm, from that spectrum alone. The index leaves out the defects' absorption, below the Tauc gap or under 0.25 eV in r²SCAN. A nearly gapless cell's index can be a fifth from the others'.", "check_against_measurements": {"summary": "Against measurements on chalcogenide films and glasses, this method's mean error, and its root-mean-square error in a change, were: density 3% low and 4% (32 cases, and 1 with no value); Young's modulus 14% low and 20% (32 cases); index 7% high and 11% (18 cases); dielectric constant κ 4% high and 24% (8 cases, and 2 with no value); Tauc gap 22% low and 29% (27 cases). Over amorphous materials of all sorts, they were 1% high and 2% for 50 bond lengths, and 1% high and 13% for 53 coordination numbers. Between like materials the Tauc gap did no better than predicting no change. There were too few cases to judge dielectric constant κ. No formation energy or thermal conductivity was compared.", "properties": {"density": {"bar": "met", "least_change_taken_as_resolved": "10%"}, "Young's modulus": {"bar": "missed, with an error in a change of 20%, against a bar of 13% and 44% for predicting no change", "least_change_taken_as_resolved": "22%"}, "refractive index": {"bar": "missed, with an error in a change of 11%, against a bar of 3.5% and 22% for predicting no change", "least_change_taken_as_resolved": "13%"}, "mean bond length": {"bar": "missed, with an error in a change of 2.7% among films, against a bar of 2% and 22% for predicting no change", "least_change_taken_as_resolved": "4%"}, "mean coordination number": {"bar": "missed, with an error in a change of 13% (15% among films), against a bar of 10% and 69% for predicting no change", "least_change_taken_as_resolved": "17%"}}, "failed": {"Tauc gap, between like materials": "an error in a change of 29%, against a bar of 9% and 24% for predicting no change"}}, "atoms_in_the_cell": {"Ga": 30, "Ge": 39, "Se": 31}, "density_g_per_cm3": 5.113, "youngs_modulus_gpa": 66.216, "mean_coordination": 3.64, "mean_bond_length_angstrom": 2.476, "formation_energy_ev_per_atom": -0.204, "static_dielectric_constant": 17.822, "refractive_index": 3.815, "tauc_gap_ev": 0.936, "bulk_modulus_gpa": 44.72, "shear_modulus_gpa": 26.418, "electronic_dielectric_constant": 12.622, "hse06_gap_between_levels_at_gamma_ev": 1.092, "failures": [], "structure_from_the_learned_potential": {"cubic_cell_side_angstrom": 13.469, "positions_angstrom": {"Ga": [[12.264, 12.997, 1.811], [7.998, 5.449, 13.402], [5.406, 6.548, 7.389], [10.523, 7.723, 5.149], [6.356, 2.858, 6.362], [2.459, 0.791, 10.547], [11.799, 3.843, 7.708], [0.023, 0.694, 10.261], [3.643, 6.807, 2.608], [7.898, 9.818, 7.56], [0.758, 10.595, 8.691], [5.454, 2.495, 12.105], [7.315, 5.681, 3.456], [3.72, 6.77, 10.615], [5.304, 12.322, 5.481], [4.926, 12.307, 1.66], [11.402, 13.287, 11.114], [1.211, 6.917, 7.859], [4.144, 3.141, 7.266], [2.069, 1.484, 4.483], [1.016, 4.509, 5.06], [9.757, 9.446, 11.185], [11.178, 1.594, 1.034], [11.565, 1.604, 4.351], [8.178, 10.673, 3.487], [2.074, 2.53, 0.731], [1.175, 9.72, 1.879], [11.377, 10.813, 1.093], [4.319, 1.402, 2.794], [13.461, 7.015, 0.317]], "Ge": [[1.757, 0.133, 6.532], [7.108, 7.768, 8.635], [1.462, 10.026, 4.314], [4.777, 10.838, 9.166], [10.715, 1.924, 6.626], [6.456, 11.772, 7.593], [12.517, 9.3, 5.351], [4.211, 11.233, 13.032], [3.295, 7.76, 6.882], [6.27, 0.517, 10.864], [1.753, 10.932, 13.314], [10.761, 7.192, 10.925], [5.435, 8.664, 10.267], [0.45, 10.167, 11.209], [2.635, 12.916, 2.845], [9.917, 1.121, 12.489], [4.266, 12.53, 10.927], [8.401, 2.142, 7.513], [0.046, 12.928, 8.135], [6.453, 7.402, 0.291], [2.503, 7.779, 4.564], [5.925, 9.488, 12.545], [9.215, 6.359, 9.036], [11.214, 11.612, 5.393], [11.262, 4.778, 3.2], [12.026, 5.105, 0.807], [10.262, 5.44, 12.559], [8.083, 10.698, 12.551], [2.973, 10.088, 7.7], [7.587, 3.924, 1.808], [5.824, 2.372, 1.119], [2.904, 11.571, 5.737], [13.193, 7.804, 11.47], [4.634, 6.014, 12.818], [9.898, 12.632, 9.241], [11.275, 13.138, 7.322], [7.653, 0.101, 8.795], [10.25, 3.29, 11.242], [7.871, 13.215, 12.532]], "Se": [[0.403, 6.595, 4.2], [3.285, 3.663, 4.946], [9.731, 2.792, 2.693], [6.031, 1.06, 4.614], [6.762, 5.233, 5.743], [9.387, 12.575, 4.119], [6.002, 7.628, 2.658], [3.419, 1.015, 8.138], [3.902, 4.74, 1.299], [9.987, 10.247, 8.854], [2.322, 7.805, 0.75], [12.904, 3.022, 13.467], [12.394, 8.743, 1.838], [12.93, 12.895, 4.195], [7.053, 0.138, 1.324], [1.203, 13.259, 0.723], [12.362, 3.197, 10.03], [8.624, 3.846, 9.405], [10.369, 5.859, 6.951], [9.045, 9.913, 1.228], [0.168, 2.775, 3.606], [4.479, 4.89, 8.929], [5.767, 10.857, 3.5], [11.691, 10.919, 12.022], [3.083, 2.839, 11.7], [12.87, 8.655, 7.764], [9.635, 6.657, 3.108], [6.397, 4.723, 11.66], [1.311, 6.387, 10.292], [8.379, 8.965, 5.29], [0.667, 4.477, 7.412]]}}, "structure_relaxed_by_dft": {"cubic_cell_side_angstrom": 13.378, "positions_angstrom": {"Ga": [[12.164, 12.921, 1.736], [7.985, 5.48, 13.341], [5.378, 6.481, 7.367], [10.455, 7.719, 5.055], [6.298, 2.83, 6.267], [2.429, 0.8, 10.574], [11.805, 3.772, 7.633], [0.027, 0.723, 10.285], [3.629, 6.711, 2.619], [7.857, 9.769, 7.533], [0.721, 10.553, 8.652], [5.46, 2.523, 11.997], [7.274, 5.626, 3.478], [3.706, 6.72, 10.494], [5.207, 12.223, 5.441], [4.87, 12.229, 1.649], [11.313, 13.189, 11.07], [1.199, 6.813, 7.837], [4.106, 3.097, 7.171], [2.031, 1.429, 4.429], [0.99, 4.444, 4.972], [9.663, 9.375, 11.1], [11.112, 1.631, 0.984], [11.564, 1.544, 4.324], [8.061, 10.607, 3.462], [2.111, 2.508, 0.79], [1.147, 9.685, 1.873], [11.259, 10.753, 1.09], [4.252, 1.487, 2.698], [0.001, 6.964, 0.355]], "Ge": [[1.702, 0.152, 6.51], [7.095, 7.689, 8.594], [1.481, 9.935, 4.3], [4.73, 10.766, 9.103], [10.644, 1.933, 6.537], [6.405, 11.698, 7.517], [12.453, 9.248, 5.321], [4.169, 11.145, 12.943], [3.274, 7.702, 6.901], [6.204, 0.536, 10.753], [1.705, 10.834, 13.208], [10.702, 7.129, 10.856], [5.418, 8.617, 10.203], [0.45, 10.106, 11.129], [2.599, 12.841, 2.768], [9.806, 1.144, 12.397], [4.224, 12.452, 10.859], [8.337, 2.144, 7.414], [0.04, 12.885, 8.152], [6.387, 7.375, 0.31], [2.495, 7.664, 4.584], [5.882, 9.439, 12.48], [9.246, 6.326, 8.886], [11.102, 11.509, 5.412], [11.183, 4.749, 3.256], [11.963, 5.055, 0.862], [10.216, 5.377, 12.485], [8.024, 10.658, 12.456], [2.909, 10.029, 7.684], [7.552, 3.912, 1.795], [5.887, 2.278, 1.057], [2.838, 11.491, 5.72], [13.108, 7.752, 11.42], [4.604, 5.981, 12.705], [9.824, 12.581, 9.199], [11.203, 13.064, 7.279], [7.593, 0.133, 8.723], [10.115, 3.267, 11.127], [7.793, 13.142, 12.426]], "Se": [[0.357, 6.55, 4.189], [3.278, 3.653, 4.796], [9.642, 2.779, 2.67], [5.968, 1.047, 4.53], [6.83, 5.209, 5.775], [9.233, 12.497, 4.213], [5.971, 7.576, 2.697], [3.4, 0.995, 8.106], [3.966, 4.695, 1.29], [9.927, 10.199, 8.783], [2.332, 7.732, 0.759], [12.904, 3.031, 13.373], [12.285, 8.698, 1.858], [12.826, 12.77, 4.14], [7.062, 0.081, 1.36], [1.155, 13.195, 0.622], [12.273, 3.206, 9.977], [8.509, 3.852, 9.291], [10.379, 5.774, 6.777], [8.942, 9.856, 1.235], [0.167, 2.734, 3.449], [4.439, 4.796, 8.889], [5.642, 10.752, 3.484], [11.559, 10.832, 11.957], [3.071, 2.873, 11.676], [12.77, 8.586, 7.718], [9.58, 6.63, 3.018], [6.422, 4.749, 11.559], [1.289, 6.275, 10.261], [8.297, 8.902, 5.258], [0.768, 4.328, 7.346]]}}, "run_times": ["melt and quench on a learned NEP in LAMMPS, and an anneal on PET-MAD-S 1.6, 6 runs (100 atoms): 804 to 1,314 s each on 4 vCPUs (AMD EPYC, Intel Xeon).", "r²SCAN+rVV10 relaxation in VASP, 6 runs (100 atoms): 264 to 825 s each on 16 vCPUs (AMD EPYC, Intel Xeon).", "r²SCAN response to a field in VASP, 4 runs (100 atoms): 1,458 to 2,133 s each on 16 vCPUs (AMD EPYC, Intel Xeon).", "r²SCAN+rVV10 force constants in VASP, 4 runs (100 atoms): 393 to 567 s each on 16 vCPUs (AMD EPYC, Intel Xeon).", "r²SCAN+rVV10 elastic constants in VASP, 6 runs (100 atoms): 512 to 1,207 s each on 16 vCPUs (AMD EPYC, Intel Xeon).", "HSE06 levels in VASP, 4 runs (100 atoms): 103 to 182 s each on 16 vCPUs (AMD EPYC, Intel Xeon).", "r²SCAN optical spectrum in VASP, 4 runs (100 atoms): 300 to 779 s each on 16 vCPUs (AMD EPYC, Intel Xeon)."]}